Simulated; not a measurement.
{"material": "Si₀.₄₀₆₂₅Ge₀.₅₉₃₇₅/Si on Ge(001)", "family": "junctions of silicon, germanium and tin", "design": {"substrate": "Ge", "face": "001", "first": "Si0.40625Ge0.59375", "second": "Si"}, "junction": "Si₀.₄₀₆₂₅Ge₀.₅₉₃₇₅/Si on Ge(001)", "substrate": "Ge", "face": "001", "method": "VASP. Each layer is strained to the substrate's lattice and relaxed in r²SCAN+rVV10. Its band edges are HSE06's, plus the shift that spin–orbit coupling gives the valence edge in r²SCAN. A superlattice of the two, relaxed in r²SCAN, lines them up. An alloy's conduction edge is the centre of its lowest unfolded valley. Its valence edge comes from the centre of its cell's three top levels, split again by the standard three-band formula, with its parents' calculated splitting under this strain and the cell's own strength of spin–orbit coupling.", "check_against_measurements": {"summary": "Against 19 measured junctions on (001), the barrier for holes missed by 0.10 eV on average, which passed narrowly. Most were measured by only one laboratory each, 17 have pure silicon as one side, and only three differ in tin, by up to 10%. The four barriers for electrons all join silicon to alloys with at most 35% germanium, so those in germanium-rich or tin alloys are unchecked, as are junctions of germanium with its tin alloys, the (110) face and the gaps.", "properties": {"barrier for holes": {"bar": "met", "least_change_taken_as_resolved": "0.2 eV"}, "barrier for electrons": {"bar": "missed, with only four measured junctions against the six needed, though those were 0.05 eV off on average", "least_change_taken_as_resolved": "0.2 eV"}}}, "limits": "The atoms are at rest and the interfaces abrupt. Each layer is taken as coherent and uniform, whether or not it could be grown so. This method's gaps are mostly too small, by up to about 0.3 eV in cubic III–V compounds, 0.5 in cubic II–VI ones and 0.9 in ZnO, so it can close a narrow gap that is really open. Against the centre of the top levels in cells of 256 atoms, in r²SCAN without spin–orbit coupling, an alloy's valence edge was mostly within 0.04 eV, but up to 0.12 too low in alloys of very unlike anions, whose highest, partly localised level lay up to 0.18 above it. The small cell also mixes the valleys, so the conduction edge can lie 0.3 eV above the cell's lowest level, and is then uncertain by about 0.1.", "definition": "A barrier is the step in energy that a carrier meets in passing from the first layer into the second, as the mean of the superlattice's two interfaces. For electrons it is the second layer's conduction edge less the first's, and for holes the first layer's valence edge less the second's.", "barriers_eV": {"HSE06": {"electrons": -0.527, "holes": 0.258}, "HSE06 with spin–orbit coupling": {"electrons": -0.527, "holes": 0.285}}, "alignment_as_calculated": "of type II, with electrons in the second layer and holes in the first, whose edges lie 0.18 eV apart (within the method's error of touching)", "first_layer": {"material": "Si0.40625Ge0.59375", "cell": "one special quasirandom structure of 32 atoms", "unstrained_a_by_Vegards_law_A": 5.561, "mean_strain_in_plane_percent": 1.6, "strain_along_growth_axis_percent": -1.36, "mean_tensile_stress_in_plane_GPa": 2.7, "mean_bond_lengths_A": {"Ge–Ge": 2.457, "Si–Ge": 2.413, "Si–Si": 2.381}, "band_gap_eV": {"HSE06": 0.738, "HSE06 with spin–orbit coupling": 0.71}, "HSE06_valleys_above_conduction_edge_eV": {"Δ": [0.3, 0.3, 0.0], "X": [0.41, 0.41, 0.14], "L": [0.37, 0.36, 0.38, 0.37], "Γ": [1.11]}, "splitting_of_top_two_valence_bands_from_its_parents_under_this_strain_eV": 0.171, "small_cells_own_highest_level_above_the_valence_edge_eV": -0.004, "structure_before_relaxing": {"cell_A": [[7.99, 0.0, 0.0], [0.0, 7.99, 0.0], [0.0, 0.0, 10.957]], "symbols": ["Si", "Si", "Ge", "Ge", "Ge", "Si", "Si", "Ge", "Ge", "Ge", "Ge", "Ge", "Ge", "Si", "Ge", "Ge", "Si", "Ge", "Si", "Ge", "Ge", "Si", "Ge", "Si", "Si", "Ge", "Ge", "Si", "Ge", "Ge", "Si", "Si"], "positions_A": [[0.0, 0.0, 0.685], [1.998, 0.0, 2.054], [1.998, 1.998, 3.424], [0.0, 1.998, 4.794], [0.0, 0.0, 6.163], [1.998, 0.0, 7.533], [1.998, 1.998, 8.903], [0.0, 1.998, 10.272], [0.0, 3.995, 0.685], [1.998, 3.995, 2.054], [1.998, 5.993, 3.424], [0.0, 5.993, 4.794], [0.0, 3.995, 6.163], [1.998, 3.995, 7.533], [1.998, 5.993, 8.903], [0.0, 5.993, 10.272], [3.995, 0.0, 0.685], [5.993, 0.0, 2.054], [5.993, 1.998, 3.424], [3.995, 1.998, 4.794], [3.995, 0.0, 6.163], [5.993, 0.0, 7.533], [5.993, 1.998, 8.903], [3.995, 1.998, 10.272], [3.995, 3.995, 0.685], [5.993, 3.995, 2.054], [5.993, 5.993, 3.424], [3.995, 5.993, 4.794], [3.995, 3.995, 6.163], [5.993, 3.995, 7.533], [5.993, 5.993, 8.903], [3.995, 5.993, 10.272]]}, "structure_after_relaxing": {"cell_A": [[7.99, 0.0, 0.0], [0.0, 7.99, 0.0], [0.0, 0.0, 10.971]], "symbols": ["Si", "Si", "Ge", "Ge", "Ge", "Si", "Si", "Ge", "Ge", "Ge", "Ge", "Ge", "Ge", "Si", "Ge", "Ge", "Si", "Ge", "Si", "Ge", "Ge", "Si", "Ge", "Si", "Si", "Ge", "Ge", "Si", "Ge", "Ge", "Si", "Si"], "positions_A": [[0.026, 0.0, 0.701], [2.009, -0.007, 2.002], [2.006, 1.963, 3.388], [-0.024, 1.987, 4.784], [-0.004, 0.004, 6.237], [2.015, 0.024, 7.569], [2.034, 1.993, 8.902], [0.036, 1.962, 10.272], [-0.004, 3.995, 0.674], [2.036, 4.004, 2.023], [2.033, 6.029, 3.411], [0.013, 6.001, 4.809], [0.027, 3.99, 6.205], [2.01, 3.97, 7.573], [2.029, 5.997, 8.908], [-0.023, 6.029, 10.279], [3.969, 0.005, 0.653], [5.981, 0.028, 2.024], [5.984, 1.993, 3.417], [4.019, 1.984, 4.788], [3.999, -0.025, 6.198], [5.975, -0.029, 7.577], [5.958, 1.963, 8.932], [3.962, 1.99, 10.295], [3.999, 3.992, 0.627], [5.953, 3.968, 2.047], [5.959, 5.998, 3.441], [3.984, 6.005, 4.811], [3.967, 4.018, 6.168], [5.979, 4.026, 7.582], [5.961, 6.028, 8.939], [4.015, 6.002, 10.301]]}}, "second_layer": {"material": "Si", "cell": "four atoms", "unstrained_a_by_Vegards_law_A": 5.432, "mean_strain_in_plane_percent": 4.01, "strain_along_growth_axis_percent": -3.08, "mean_tensile_stress_in_plane_GPa": 6.6, "mean_bond_lengths_A": {"Si–Si": 2.392}, "band_gap_eV": {"HSE06": 0.469, "HSE06 with spin–orbit coupling": 0.469}, "HSE06_valleys_above_conduction_edge_eV": {"Δ": [0.65, 0.65, -0.0], "X": [0.78, 0.78, 0.22], "L": [1.11, 1.11, 1.11, 1.11], "Γ": [2.34]}, "r2SCAN_splitting_of_top_two_valence_bands_eV": 0.465, "structure_before_relaxing": {"cell_A": [[3.995, 0.0, 0.0], [0.0, 3.995, 0.0], [0.0, 0.0, 5.235]], "symbols": ["Si", "Si", "Si", "Si"], "positions_A": [[0.0, 0.0, 0.654], [1.998, 0.0, 1.963], [1.998, 1.998, 3.272], [0.0, 1.998, 4.58]]}, "structure_after_relaxing": {"cell_A": [[3.995, 0.0, 0.0], [0.0, 3.995, 0.0], [0.0, 0.0, 5.265]], "symbols": ["Si", "Si", "Si", "Si"], "positions_A": [[-0.0, 0.0, 0.658], [1.998, -0.0, 1.974], [1.998, 1.998, 3.29], [0.0, 1.998, 4.607]]}}, "superlattice_before_relaxing": {"cell_A": [[7.99, 0.0, 0.0], [0.0, 7.99, 0.0], [0.0, 0.0, 32.251]], "symbols": ["Si", "Si", "Ge", "Ge", "Ge", "Si", "Si", "Ge", "Ge", "Ge", "Ge", "Ge", "Ge", "Si", "Ge", "Ge", "Si", "Ge", "Si", "Ge", "Ge", "Si", "Ge", "Si", "Si", "Ge", "Ge", "Si", "Ge", "Ge", "Si", "Si", "Si", "Si", "Ge", "Ge", "Ge", "Ge", "Ge", "Ge", "Si", "Ge", "Si", "Ge", "Si", "Ge", "Ge", "Si", "Si", "Si", "Si", "Si", "Si", "Si", "Si", "Si", "Si", "Si", "Si", "Si", "Si", "Si", "Si", "Si", "Si", "Si", "Si", "Si", "Si", "Si", "Si", "Si", "Si", "Si", "Si", "Si", "Si", "Si", "Si", "Si", "Si", "Si", "Si", "Si", "Si", "Si", "Si", "Si", "Si", "Si", "Si", "Si", "Si", "Si", "Si", "Si"], "positions_A": [[0.026, 0.0, 0.701], [2.009, 7.983, 2.002], [2.006, 1.963, 3.388], [7.967, 1.987, 4.784], [7.987, 0.004, 6.237], [2.015, 0.024, 7.569], [2.034, 1.993, 8.902], [0.036, 1.962, 10.272], [7.986, 3.995, 0.674], [2.036, 4.004, 2.023], [2.033, 6.029, 3.411], [0.013, 6.001, 4.809], [0.027, 3.99, 6.205], [2.01, 3.97, 7.573], [2.029, 5.997, 8.908], [7.967, 6.029, 10.279], [3.969, 0.005, 0.653], [5.981, 0.028, 2.024], [5.984, 1.993, 3.417], [4.019, 1.984, 4.788], [3.999, 7.966, 6.198], [5.975, 7.961, 7.577], [5.958, 1.963, 8.932], [3.962, 1.99, 10.295], [3.999, 3.992, 0.627], [5.953, 3.968, 2.047], [5.959, 5.998, 3.441], [3.984, 6.005, 4.811], [3.967, 4.018, 6.168], [5.979, 4.026, 7.582], [5.961, 6.028, 8.939], [4.015, 6.002, 10.301], [0.026, 0.0, 11.672], [2.009, 7.983, 12.973], [2.006, 1.963, 14.359], [7.967, 1.987, 15.755], [7.986, 3.995, 11.645], [2.036, 4.004, 12.994], [2.033, 6.029, 14.382], [0.013, 6.001, 15.78], [3.969, 0.005, 11.625], [5.981, 0.028, 12.995], [5.984, 1.993, 14.388], [4.019, 1.984, 15.759], [3.999, 3.992, 11.598], [5.953, 3.968, 13.018], [5.959, 5.998, 14.412], [3.984, 6.005, 15.782], [7.99, 7.99, 17.115], [1.998, 7.99, 18.431], [1.998, 1.998, 19.747], [7.99, 1.998, 21.063], [7.99, 7.99, 22.379], [1.998, 7.99, 23.696], [1.998, 1.998, 25.012], [7.99, 1.998, 26.328], [7.99, 7.99, 27.644], [1.998, 7.99, 28.96], [1.998, 1.998, 30.276], [7.99, 1.998, 31.593], [7.99, 3.995, 17.115], [1.998, 3.995, 18.431], [1.998, 5.993, 19.747], [7.99, 5.993, 21.063], [7.99, 3.995, 22.379], [1.998, 3.995, 23.696], [1.998, 5.993, 25.012], [7.99, 5.993, 26.328], [7.99, 3.995, 27.644], [1.998, 3.995, 28.96], [1.998, 5.993, 30.276], [7.99, 5.993, 31.593], [3.995, 7.99, 17.115], [5.993, 7.99, 18.431], [5.993, 1.998, 19.747], [3.995, 1.998, 21.063], [3.995, 7.99, 22.379], [5.993, 7.99, 23.696], [5.993, 1.998, 25.012], [3.995, 1.998, 26.328], [3.995, 7.99, 27.644], [5.993, 7.99, 28.96], [5.993, 1.998, 30.276], [3.995, 1.998, 31.593], [3.995, 3.995, 17.115], [5.993, 3.995, 18.431], [5.993, 5.993, 19.747], [3.995, 5.993, 21.063], [3.995, 3.995, 22.379], [5.993, 3.995, 23.696], [5.993, 5.993, 25.012], [3.995, 5.993, 26.328], [3.995, 3.995, 27.644], [5.993, 3.995, 28.96], [5.993, 5.993, 30.276], [3.995, 5.993, 31.593]]}, "superlattice_after_relaxing": {"cell_A": [[7.99, 0.0, 0.0], [0.0, 7.99, 0.0], [0.0, 0.0, 32.251]], "symbols": ["Si", "Si", "Ge", "Ge", "Ge", "Si", "Si", "Ge", "Ge", "Ge", "Ge", "Ge", "Ge", "Si", "Ge", "Ge", "Si", "Ge", "Si", "Ge", "Ge", "Si", "Ge", "Si", "Si", "Ge", "Ge", "Si", "Ge", "Ge", "Si", "Si", "Si", "Si", "Ge", "Ge", "Ge", "Ge", "Ge", "Ge", "Si", "Ge", "Si", "Ge", "Si", "Ge", "Ge", "Si", "Si", "Si", "Si", "Si", "Si", "Si", "Si", "Si", "Si", "Si", "Si", "Si", "Si", "Si", "Si", "Si", "Si", "Si", "Si", "Si", "Si", "Si", "Si", "Si", "Si", "Si", "Si", "Si", "Si", "Si", "Si", "Si", "Si", "Si", "Si", "Si", "Si", "Si", "Si", "Si", "Si", "Si", "Si", "Si", "Si", "Si", "Si", "Si"], "positions_A": [[0.019, -0.002, 0.668], [2.001, 7.988, 1.989], [2.0, 1.959, 3.387], [7.965, 1.986, 4.788], [7.987, 0.003, 6.24], [2.015, 0.025, 7.57], [2.034, 1.993, 8.903], [0.037, 1.963, 10.275], [7.986, 3.996, 0.649], [2.027, 3.997, 2.022], [2.028, 6.031, 3.4], [0.016, 6.002, 4.812], [0.028, 3.99, 6.206], [2.011, 3.969, 7.573], [2.028, 5.997, 8.909], [7.967, 6.03, 10.282], [3.976, 0.004, 0.664], [5.99, 0.021, 2.025], [5.991, 1.992, 3.411], [4.02, 1.983, 4.781], [3.998, 7.966, 6.196], [5.975, 7.961, 7.578], [5.957, 1.963, 8.934], [3.961, 1.99, 10.294], [4.0, 3.99, 0.646], [5.963, 3.973, 2.047], [5.965, 5.997, 3.445], [3.981, 6.005, 4.804], [3.966, 4.018, 6.165], [5.979, 4.027, 7.581], [5.961, 6.028, 8.94], [4.015, 6.002, 10.3], [0.028, 0.001, 11.675], [2.011, 7.982, 12.982], [2.01, 1.969, 14.359], [7.968, 1.994, 15.754], [7.986, 3.996, 11.648], [2.039, 4.007, 12.994], [2.036, 6.025, 14.394], [0.001, 5.997, 15.779], [3.966, 0.004, 11.624], [5.979, 0.031, 12.992], [5.98, 1.992, 14.389], [4.017, 1.986, 15.777], [3.998, 3.992, 11.595], [5.949, 3.966, 13.017], [5.955, 6.0, 14.402], [3.994, 6.003, 15.799], [7.985, 7.995, 17.134], [1.997, 7.991, 18.437], [2.001, 1.999, 19.75], [7.99, 1.999, 21.062], [7.991, 7.992, 22.38], [1.997, 7.991, 23.697], [1.997, 1.999, 25.012], [7.99, 1.998, 26.328], [7.991, 7.989, 27.64], [2.003, 7.989, 28.95], [2.0, 1.993, 30.266], [7.994, 1.967, 31.576], [7.99, 3.991, 17.124], [1.999, 3.994, 18.431], [1.995, 5.992, 19.75], [7.992, 5.991, 21.07], [7.991, 3.994, 22.382], [1.997, 3.994, 23.697], [1.997, 5.991, 25.011], [7.99, 5.992, 26.327], [7.989, 3.996, 27.645], [1.997, 3.996, 28.96], [2.002, 5.997, 30.273], [7.989, 6.023, 31.575], [4.0, 7.968, 17.133], [5.993, 7.986, 18.446], [5.989, 2.001, 19.75], [3.995, 1.999, 21.069], [3.995, 7.99, 22.382], [5.993, 7.991, 23.696], [5.993, 1.998, 25.011], [3.995, 2.0, 26.325], [3.995, 7.99, 27.632], [5.988, 7.99, 28.947], [5.991, 1.987, 30.272], [3.993, 1.993, 31.589], [3.995, 4.017, 17.112], [5.991, 4.0, 18.432], [5.995, 5.99, 19.758], [3.993, 5.992, 21.067], [3.994, 3.995, 22.383], [5.994, 3.995, 23.695], [5.994, 5.992, 25.01], [3.996, 5.99, 26.324], [3.997, 3.995, 27.646], [5.994, 3.995, 28.966], [5.989, 6.003, 30.271], [3.998, 5.997, 31.598]]}, "run_times": ["r²SCAN+rVV10 relaxation of a strained layer in VASP, 2 runs (4 to 32 atoms): 81 to 1,240 s each on 16 vCPUs (AMD EPYC).", "r²SCAN and HSE06 levels of a strained layer in VASP, 2 runs (4 to 32 atoms): 28 to 2,267 s each on 16 vCPUs (AMD EPYC, Intel Xeon).", "r²SCAN levels of a strained layer, without and with spin–orbit coupling, in VASP, 2 runs (4 to 32 atoms): 25 to 754 s each on 16 vCPUs (AMD EPYC).", "r²SCAN relaxation of the superlattice in VASP (96 atoms): 4,249 s on 60 vCPUs (AMD EPYC)."]}